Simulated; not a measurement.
{"formula": "IrPt2", "space_group": "P-3m1", "property": "electric field gradients and quadrupole couplings", "method": {"name": "r²SCAN", "program": "dft", "known_error": "These runs use's own PAW data, which differ from the ground state's."}, "notes": ["The gradients are for atoms at rest. Vzz is the tensor's principal value of largest size. A coupling is the size of eQVzz/h, for the isotope's tabulated quadrupole moment Q (Stone, IAEA, INDC(NDS)-0833, 2021).", "Spin–orbit coupling is left out, which can move the gradients at and beside Ir and Pt. In our tests it moved some heavy elements' by next to nothing, and Bi's in Bi₂Se₃ by over half.", "We haven't compared a gradient at Pt with measurement, so the known error doesn't cover it."], "caution": "Some of these results are doubtful; see the notes after them.", "values": {"sites": {"Ir": {"Vzz_1e21_V_per_m2": 1.74, "asymmetry": 0.0, "Vzz_axis": "along c", "isotope": "191Ir", "quadrupole_coupling_size_MHz": 34.4, "highest_NQR_line_MHz": 17.2}, "Pt": {"Vzz_1e21_V_per_m2": 3.17, "asymmetry": 0.0}}}, "structure": {"cell": {"a": 2.773, "c": 6.719}, "sites": [["Ir", "1a", 0, 0, 0], ["Pt", "2d", "1/3", "2/3", 0.3287]], "relaxed_in": "r²SCAN", "starting_structure": "a calculated one from the Alexandria database"}, "ground_state": {"method": "r²SCAN", "program": "dft", "energy_above_hull_meV_per_atom": 62, "magnetic_order": "none"}, "notes_on_the_results": {"notes": ["At Ir, a coarser mesh of k-points changes the gradient by 17%.", "By Löwdin's projections in the DFT code, Ir's d orbitals hold 7.88 electrons, and dxy + dx²−y² − (dxz + dyz)/2 − dz² is +0.02, with z along the axis of Vzz. These counts move charge from anions to cations, so they compare only between sites with like neighbours, and to about 0.03 electron. A positive imbalance makes Vzz more positive, but uneven p orbitals, which aren't counted, often outweigh it.", "The gradient at Pt is what is left of large parts that cancel.", "The gradient at Ir is less sure than the known error says.", "At Pt, a coarser mesh of k-points may change the gradient by up to a quarter, or by 0.04 × 10²¹ V/m² where it is small."]}, "run_times": {"this_property": ["r²SCAN single point with electric field gradients (3 atoms, 24,696 k-points): 94 s on 4 vCPUs (Intel Xeon).", "r²SCAN single point with electric field gradients on a coarser k-mesh as a check (3 atoms, 9,000 k-points): 49 s on 4 vCPUs (Intel Xeon).", "r²SCAN single point (3 atoms, 4,608 k-points): 12 s on 4 vCPUs (AMD EPYC).", "Together these used 10 vCPU-minutes."]}}